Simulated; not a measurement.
{"formula": "LuNiSn4", "space_group": "Cmmm", "property": "relaxed structure and formation energy", "method": {"name": "r²SCAN", "program": "dft", "known_error": "On alloys and other crystals with few anions or none in our tests, it missed measured formation enthalpies by 0.05 eV per atom and volumes by 1.5% on average. Its competing phases and elements may have used any of our builds. Put on one zero, their energies agreed within 0.13 meV per atom in nine of ten, but about one magnetic run in fifty ended in another state."}, "notes": ["A learned potential took the relaxation's first steps, and DFT finished it. No distortion of lower symmetry was looked for, except any that an order of spins or orbitals brings, so the crystal may be unstable against one.", "The values with spin–orbit coupling rest on a further run, with no atom moved. All the others leave it out.", "The hull is built from a list of measured and predicted phases of these elements, in the same method. Most of those were relaxed by a learned potential and then loosely by DFT, which in a few left the potential's cell as it was.", "In our tests the cohesive energies of 22 transition metals missed by 0.4 eV per atom on average, and a compound carries its elements' errors in proportion.", "The states at the Fermi level are averaged over about 0.1 eV.", "A label such as Sn1 counts that element's sites, in the structure's order.", "The formation energy is relative to hcp Lu (ferromagnetic in r²SCAN, unlike the real metal; the moments lower that metal by about 25 meV per Lu atom), ferromagnetic fcc Ni and grey Sn.", "Our list of phases has no other structure of this formula, so none was compared.", "r²SCAN puts grey tin, the reference for Sn, about 0.1 eV per atom too far below white tin, the metal (against the real difference in Mehl et al., arXiv:2010.07168). So a metal's formation energy can be about 0.1 eV too high for each Sn atom, as our fit to measured intermetallics also finds, with a wide scatter. That changes its energy above the hull only where elemental Sn is a competing phase."], "structure": {"cell": {"a": 4.363, "b": 28.274, "c": 4.398}, "sites": [["Lu", "4i", 0, 0.3073, 0], ["Ni", "4j", 0, 0.0524, 0.5], ["Sn", "2a", 0, 0, 0], ["Sn", "2c", 0.5, 0, 0.5], ["Sn", "4i", 0, 0.1094, 0], ["Sn", "4j", 0, 0.2145, 0.5], ["Sn", "4j", 0, 0.3902, 0.5]], "relaxed_in": "r²SCAN", "before_relaxation": {"source": "a calculated one from the Materials Project", "space_group": "Cmmm", "cell": {"a": 4.437, "b": 28.204, "c": 4.451}, "sites": [["Lu", "4i", 0, 0.3057, 0], ["Ni", "4j", 0, 0.0527, 0.5], ["Sn", "2a", 0, 0, 0], ["Sn", "2c", 0.5, 0, 0.5], ["Sn", "4i", 0, 0.1107, 0], ["Sn", "4j", 0, 0.2134, 0.5], ["Sn", "4j", 0, 0.3891, 0.5]]}}, "values": {"formation_energy_eV_per_atom": -0.271, "energy_above_hull_meV_per_atom": 68, "cohesive_energy_eV_per_atom": 3.94, "band_gap_eV": 0.0, "states_at_fermi_level_per_eV_per_atom": 0.37, "unenhanced_sommerfeld_coefficient_mJ_per_K2_per_mol_of_atoms": 0.88, "density_g_per_cm3": 8.67, "volume_Å3_per_atom": 22.61, "magnetic_order": "none", "formation_energy_with_spin_orbit_eV_per_atom": -0.269, "band_gap_with_spin_orbit_eV": 0.0, "states_at_fermi_level_with_spin_orbit_per_eV_per_atom": 0.37, "dimensions_of_bonding": 3, "is_polar": false, "nearest_neighbours_Å": {"Ni–Sn": 2.64, "Sn–Sn": 2.97, "Lu–Sn": 3.16}, "neighbours": {"Lu": "10 Sn (4 at 3.16, 4 at 3.21 and 2 at 3.42 Å)", "Ni": "8 Sn at 2.64 to 2.73 Å and 1 Ni at 2.96 Å", "Sn1 and Sn2": "4 Ni at 2.64 to 2.65 Å and 6 Sn at 3.09 to 3.10 Å", "Sn3": "2 Ni at 2.73 Å (107° apart), 5 Sn (1 at 3.09 and 4 at 3.10 Å) and 2 Lu at 3.21 Å", "Sn4": "6 Sn (2 at 2.97, 2 at 3.68 and 2 at 3.69 Å) and 6 Lu (4 at 3.16 and 2 at 3.42 Å)", "Sn5": "2 Ni at 2.72 Å (107° apart), 7 Sn (5 at 3.10 and 2 at 3.68 Å) and 2 Lu at 3.21 Å"}, "shortest_distances_of_other_pairs_Å": {"Lu–Lu": 3.91}, "lowest_mixture_of_other_formulas": [{"formula": "LuNiSn2", "space_group": "Pnma", "share_of_atoms": 0.667, "formation_energy_eV_per_atom": -0.508, "structure_is_from": "the Materials Project"}, {"formula": "Sn", "share_of_atoms": 0.333}], "energy_above_that_mixture_meV_per_atom": 68}, "notes_on_the_results": {"notes": ["The relaxed crystal is itself among the listed phases, one from the Materials Project, and the Materials Project or the COD lists a sample in its space group.", "No lower state came from starting with parallel or opposed spins."]}, "run_times": {"relaxation_and_ground_state": ["r²SCAN single point, 8 runs (12 atoms): from 14 s (120 k-points, light settings) to 50 s (120 k-points, spin-polarised, light settings) on 4 vCPUs (AMD EPYC), summing to 3.6 min.", "r²SCAN single point, 5 runs: from 14 s (12 atoms, 495 k-points) to 27 s (24 atoms, 100 k-points, spin-polarised, light settings) on 16 vCPUs (AMD EPYC), summing to 1.7 min.", "r²SCAN relaxation, 2 runs (12 atoms): 14 s (144 k-points, 5 steps) and 24 s (495 k-points, 4 steps) on 16 vCPUs (AMD EPYC).", "r²SCAN single point with band energies (12 atoms, 243 k-points, bands at 166 k-points): 18 s on 16 vCPUs (AMD EPYC).", "r²SCAN single point with density of states (12 atoms, 100 k-points, 800-point k-mesh for the density of states): 14 s on 16 vCPUs (AMD EPYC).", "r²SCAN+SOC single point with density of states (12 atoms, 100 k-points, 800-point k-mesh for the density of states): 54 s on 16 vCPUs (AMD EPYC).", "Together these used 75 vCPU-minutes."]}}